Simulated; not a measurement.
{"formula": "LaRhO3", "space_group": "Pnma", "property": "the gap and the moments in a hybrid functional", "method": {"name": "a hybrid functional, starting from the crystal as relaxed in r²SCAN", "program": "dft", "settings": {"hybrid": "PBE0"}, "run_in": "PBE0", "as_run": ["The DFT code calculated the crystal as relaxed in r²SCAN, with no atom moved, in PBE0, which has 25% exact exchange at every range, with the rest of exchange and correlation from PBE."], "in_general": "Bands and any moments are made self-consistent in the hybrid from the ground state's magnetic order, with atoms held and without spin–orbit coupling. The less a crystal screens, the more exact exchange it needs. In our tests against 125 nonmagnetic solids' measured gaps, HSE06 was mostly nearer where PBE0 gave under 5 eV, which averaged 0.5 too wide. PBE0 was nearer above. Beyond 6.5 eV both fell short. The DFT code gives the levels and the moments, and our own scripts find the band edges among them."}, "notes": ["The DFT code calculated the crystal as relaxed in r²SCAN, with no atom moved, in PBE0, which has 25% exact exchange at every range, with the rest of exchange and correlation from PBE."], "values": {"band_gap_by_PBE0_in_eV": 2.9}, "structure": {"cell": {"a": 5.751, "b": 7.904, "c": 5.516}, "sites": [["La", "4c", 0.0616, 0.25, 0.4843], ["Rh", "4a", 0, 0, 0], ["O", "4c", 0.4759, 0.25, 0.5966], ["O", "8d", 0.2004, 0.5493, 0.6951]], "relaxed_in": "r²SCAN", "starting_structure": "a measured one from the Crystallography Open Database"}, "notes_on_the_results": {"notes": ["Band gap (PBE0): 2.90 eV, direct, at Γ. r²SCAN's own gap is 0.84 eV, and direct."]}, "run_times": {"this_calculation": ["PBE0 single point (20 atoms, 64 k-points): 59 s on 16 vCPUs (AMD EPYC).", "PBE0 single point with band energies (20 atoms, 64 k-points, bands at 1 k-point): 49 s on 16 vCPUs (AMD EPYC).", "Together these used 29 vCPU-minutes."]}}